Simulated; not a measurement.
{"formula": "Ba4PtI4", "space_group": "C2/m", "property": "electric field gradients and quadrupole couplings", "method": {"name": "r²SCAN+rVV10", "program": "dft", "known_error": "In our tests on 74 crystals, 83 quadrupole couplings of various elements lay typically 10% from the measured ones, and within 25% four times in five, though small ones can be far off."}, "notes": ["The gradients are for atoms at rest. Vzz is the tensor's principal value of largest size. A coupling is the size of eQVzz/h, for the isotope's tabulated quadrupole moment Q (Stone, IAEA, INDC(NDS)-0833, 2021). A site's number counts its element's sites in the structure's order.", "Spin–orbit coupling is left out, which can move the gradients at and beside Pt and I. In our tests it moved some heavy elements' by next to nothing, and Bi's in Bi₂Se₃ by over half.", "The remaining notes are on the crystal's structure and ground state.", "The ground state's two gaps alone don't show whether spin–orbit coupling has inverted the bands."], "caution": "Some of these results are doubtful; see the notes after them.", "structure": {"cell": {"a": 16.979, "b": 4.757, "c": 11.444, "beta": 120.14}, "sites": [["Ba", "4i", 0.1691, 0, 0.2629], ["Ba", "4i", 0.4204, 0, 0.1092], ["Pt", "2a", 0, 0, 0], ["I", "4i", 0.2067, 0, 0.8059], ["I", "4i", 0.3872, 0, 0.567]], "relaxed_in": "r²SCAN+rVV10", "starting_structure": "a calculated one from the Alexandria database"}, "values": {"sites": {"Ba1": {"Vzz_1e21_V_per_m2": 0.6, "asymmetry": 0.7, "isotope": "137Ba", "quadrupole_coupling_size_MHz": 3.42, "highest_NQR_line_MHz": 1.84}, "Ba2": {"Vzz_1e21_V_per_m2": -5.11, "asymmetry": 0.98, "isotope": "137Ba", "quadrupole_coupling_size_MHz": 29.2, "highest_NQR_line_MHz": 16.7}, "Pt": {"Vzz_1e21_V_per_m2": null}, "I1": {"Vzz_1e21_V_per_m2": -8.19, "asymmetry": 0.44, "Vzz_axis": "at 85° to its shortest bond (to Ba)", "isotope": "127I", "quadrupole_coupling_size_MHz": 136, "highest_NQR_line_MHz": 39.5}, "I2": {"Vzz_1e21_V_per_m2": 3.63, "asymmetry": 0.65, "Vzz_axis": "at 16° to its shortest bond (to Ba)", "isotope": "127I", "quadrupole_coupling_size_MHz": 60.4, "highest_NQR_line_MHz": 16.9}}}, "ground_state": {"method": "r²SCAN+rVV10", "program": "dft", "energy_above_hull_meV_per_atom": 25, "magnetic_order": "none"}, "notes_on_the_results": {"notes": ["In 10²¹ V/m², Vzz comes out as +44.4 (asymmetry 0.11) at Pt. That isn't given as a value, since it's what is left of large parts that cancel, on which our codes have disagreed.", "By Löwdin's projections, I1's p orbital along the axis of Vzz holds 1.82 electrons, and the two across it 1.75 each on average; I2's p orbital along the axis of Vzz holds 1.75 electrons, and the two across it 1.80 each on average. These counts move charge from anions to cations, so they compare only between sites with like neighbours, and to about 0.03 electron. In our tests an imbalance of under 0.2 electron followed the gradient poorly.", "At Ba1 and Ba2, a coarser mesh of k-points may change the gradient by up to a quarter, or by 0.04 × 10²¹ V/m² where it is small.", "Where the asymmetry is near 1, Vzz's sign and axis say little."]}, "run_times": {"this_property": ["r²SCAN+rVV10 single point with electric field gradients, 2 runs (9 atoms): 19 s (525 k-points) and 78 s (960 k-points) on 16 vCPUs.", "r²SCAN+rVV10 single point (9 atoms, 240 k-points): 17 s on 16 vCPUs (AMD EPYC).", "Together these used 30 vCPU-minutes."]}}